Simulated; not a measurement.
{"material": "amorphous SiO₂/largely crystalline HfO₂ with an oxide layer of Mo", "family": "dipole layers between amorphous silica and largely crystalline hafnia", "design": {"dopant": "Mo", "codopant": null, "share": 50}, "added_cations_1e14_per_cm2": {"Mo": 7.26}, "method": "Learned potentials made this structure. NEP89 quenched the two films, and PET-MAD relaxed them, and then, with every mass set to 25 u, melted the middle of the stack at 5000 K, held it at 3200 K for 4.5 ps, cooled it to 1400 K in 9 ps and then to 100 K, and relaxed it. r²SCAN at 500 eV (PAW, Γ point, dipole correction) then relaxed it for up to 12 steps, towards 0.12 eV/Å. Atoms tagged 0 stayed where the potentials put them, and those tagged 2 moved as one body. The undoped stacks' and crystalline oxides' values were calculated beforehand in the DFT code, with the same PAW files. A threshold shift is the vacuum step of a blank, which is the same stack with a layer of HfO₂, less this stack's.", "check_against_measurements": "This method missed its check: for six elements, differences between mean shifts were 0.32 V off, where 0.25 was allowed and predicting no change gives 0.44. That supports a large change's direction, and not its size. The other quantities are unchecked. No measured shift was compared for Mo.", "limits": "There is no silicon channel, gate metal or fixed charge, and the layer was put at the interface by hand. The potentials have no explicit long-range electrostatics. PET-MAD's energies favour large dipoles more than r²SCAN's do, so it probably exaggerates differences between layers. The slab's free faces can set its gap. The melt's height is fixed by an assumed volume for each oxide, which the added thickness mostly repeats.", "note": "This is one small glass. Its step scatters from glass to glass by 0.6 to 1.2 V, depending on the layer, so only the mean of many is a prediction. A state's shares are as the DFT code divides it among the atoms, and another division would give other shares.", "zero_of_the_shifts": "The blank only adds HfO₂ to HfO₂, which should shift nothing, yet its vacuum step lies 0.26 ± 0.05 V from that of the stack with no layer, for an unknown cause. So the zero of these shifts is unsure by about that much, and those from the blank were mostly more negative than the measured ones. This layer's mean shift is negative from the blank and positive from the stack with no layer, so the calculation doesn't show which way it moves a threshold.", "threshold_shift_of_all_cells_V": {"mean": -0.252, "standard_error": 0.083, "cells": 124, "mean_from_the_stack_with_no_layer": 0.008}, "r2SCAN": {"vacuum_step_hafnia_less_silica_eV": -1.797, "slab_gap_eV": 2.075, "highest_filled_state_shares": {"O": 0.96, "Si": 0.0, "Hf": 0.01, "Mo": 0.03}, "lowest_empty_state_shares": {"O": 0.33, "Si": 0.0, "Hf": 0.01, "Mo": 0.66}, "threshold_shift_V": 0.521, "largest_force_left_eV_per_angstrom": 0.115, "dopants": {"Mo": {"effective_coordination_number": 4.11, "oxygen_bond_angstrom": 1.799, "share_of_its_oxygens_on_Si": 0.06, "share_of_its_oxygens_on_Hf": 0.56}}, "Si_O_Si_bridges": 46, "oxygens_on_one_Si": 4, "O_O_bonds": 0}, "structure_from_the_learned_potentials": {"cell_angstrom": [10.5, 10.5, 31.0], "elements": "O O O O O O Si O Si Si Si O O O O O Si Si Si O O O O O O Si Si Si O O O Si O O O O Si O O O O Si O O O O Si Si O O Si Si O O Si O O O O O Si Si Si Si O O O Si O O O Si O O Hf O O Hf Hf Hf O O O Hf O O O O Hf O O O Hf O O Hf O O O O Hf O Hf O O Hf O O O O O O Hf Hf Hf O Hf Hf O O O Hf Hf O Hf O O O Hf O Hf O O O O O O O O Hf Hf O O Hf O O O O O Mo O O Mo O O O O O O Mo O Mo O O Mo Mo O O O O O O Mo Mo O O", "tags": "01000110010010111010110110011101111010000110111101110000110000011010101022221112112112212212212122211122122221112211111112221112121121212122221111111111111111111111111111111111", "positions_angstrom": [[2.609, 7.785, 8.263], [5.376, 3.778, 9.866], [5.663, 5.964, 8.48], [4.306, 8.141, 6.315], [8.296, 1.01, 6.151], [8.403, 8.357, 11.74], [8.614, 1.672, 11.535], [8.242, 5.737, 7.475], [5.286, 4.387, 8.414], [9.761, 4.3, 11.633], [10.488, 8.053, 6.429], [6.395, 3.799, 7.404], [4.284, 4.493, 13.887], [2.153, 3.563, 5.695], [5.03, 1.163, 10.228], [1.08, 9.653, 9.637], [1.738, 5.629, 11.094], [8.825, 5.439, 5.988], [1.258, 8.091, 9.14], [3.838, 4.085, 7.752], [4.535, 7.191, 13.661], [3.012, 5.919, 12.031], [0.274, 1.742, 5.984], [7.41, 2.29, 10.625], [6.518, 6.652, 12.108], [6.728, 1.001, 6.482], [0.624, 3.317, 6.229], [5.973, 7.686, 13.212], [7.778, 6.888, 9.728], [9.71, 0.845, 10.691], [6.477, 1.127, 8.109], [5.824, 0.164, 9.243], [0.669, 4.939, 12.119], [6.917, 9.871, 10.154], [5.337, 2.846, 12.189], [6.797, 8.0, 7.499], [0.899, 3.449, 9.334], [1.538, 8.068, 5.911], [9.853, 0.628, 8.179], [2.889, 5.972, 6.239], [6.051, 10.086, 6.058], [3.543, 5.896, 13.564], [1.288, 1.87, 9.504], [4.785, 4.361, 5.335], [3.552, 1.936, 13.826], [2.001, 4.495, 9.939], [4.809, 2.986, 13.676], [0.277, 0.58, 9.516], [9.567, 6.902, 5.691], [9.999, 3.801, 10.096], [7.355, 9.623, 11.708], [7.92, 6.843, 11.318], [9.976, 4.324, 5.659], [4.895, 9.647, 8.379], [7.15, 6.618, 8.292], [6.222, 2.207, 5.498], [2.566, 6.166, 14.804], [1.24, 7.027, 10.382], [7.487, 4.775, 5.226], [0.604, 3.731, 7.783], [3.409, 4.463, 6.218], [5.507, 8.925, 7.061], [6.265, 3.812, 5.784], [5.805, 2.505, 10.731], [6.032, 9.172, 12.56], [0.049, 7.833, 8.08], [9.218, 2.946, 12.375], [2.859, 7.511, 6.679], [8.767, 5.554, 11.721], [9.984, 9.557, 6.08], [7.931, 0.47, 12.411], [9.77, 0.587, 6.572], [8.879, 3.623, 23.76], [1.886, 8.874, 23.767], [7.129, 10.287, 24.246], [3.629, 1.228, 25.774], [10.413, 3.88, 19.936], [2.602, 0.865, 20.641], [1.697, 3.686, 21.55], [5.381, 2.375, 25.348], [4.046, 7.579, 21.481], [7.024, 4.476, 22.11], [3.635, 8.919, 25.726], [0.966, 7.726, 19.04], [4.73, 5.256, 17.34], [1.882, 6.152, 23.958], [7.132, 6.478, 25.77], [8.372, 1.989, 20.969], [7.131, 5.037, 24.244], [1.882, 3.624, 23.763], [0.982, 2.756, 14.805], [5.384, 3.621, 23.761], [3.63, 10.287, 24.249], [7.802, 4.729, 19.685], [8.881, 8.872, 23.764], [6.249, 1.956, 16.451], [0.133, 6.478, 25.772], [5.38, 0.9, 23.96], [7.132, 1.229, 25.77], [1.883, 9.422, 19.969], [3.218, 6.348, 16.677], [10.418, 1.203, 18.656], [8.88, 2.375, 25.345], [3.632, 3.67, 25.72], [6.852, 7.87, 14.628], [1.883, 7.623, 25.35], [1.882, 0.902, 23.959], [0.131, 1.23, 25.772], [3.633, 6.476, 25.77], [7.504, 1.018, 18.377], [7.245, 7.69, 21.686], [3.595, 4.911, 22.073], [0.131, 10.288, 24.248], [3.632, 5.037, 24.244], [8.985, 8.748, 21.534], [4.314, 2.19, 16.626], [5.132, 3.533, 21.708], [3.669, 6.062, 20.207], [7.433, 8.55, 17.436], [8.038, 2.965, 16.107], [2.86, 6.935, 18.592], [5.382, 7.624, 25.346], [1.881, 2.374, 25.348], [0.13, 8.92, 25.723], [5.645, 8.733, 21.641], [5.718, 6.602, 19.348], [3.504, 2.375, 21.747], [8.881, 0.899, 23.958], [2.063, 8.518, 21.766], [5.38, 8.872, 23.761], [3.894, 3.355, 18.118], [7.178, 10.314, 22.051], [5.382, 6.149, 23.955], [2.383, 4.323, 19.693], [7.129, 8.92, 25.72], [1.056, 1.882, 21.231], [7.131, 3.671, 25.722], [3.541, 10.051, 22.05], [0.128, 3.671, 25.719], [0.131, 5.039, 24.245], [8.882, 7.624, 25.349], [8.882, 6.151, 23.958], [9.949, 7.609, 20.347], [8.82, 3.899, 21.398], [8.679, 9.964, 19.904], [9.778, 5.162, 15.158], [0.248, 9.599, 22.17], [3.224, 1.716, 19.045], [10.222, 8.998, 17.936], [6.277, 8.669, 16.197], [2.322, 4.468, 17.232], [5.839, 1.961, 20.561], [8.214, 4.701, 15.615], [1.613, 8.006, 16.74], [4.72, 7.909, 16.571], [10.09, 8.262, 14.855], [7.479, 5.699, 17.138], [5.995, 2.508, 14.608], [6.106, 10.418, 15.987], [7.097, 0.76, 20.325], [0.149, 6.043, 18.099], [6.473, 5.17, 18.577], [10.361, 3.389, 17.291], [1.773, 6.784, 20.817], [0.699, 4.378, 18.346], [9.214, 0.173, 18.14], [0.042, 4.709, 22.204], [1.521, 10.381, 15.246], [1.124, 1.115, 12.658], [5.88, 9.897, 19.972], [9.463, 0.051, 16.331], [6.11, 3.349, 18.024], [0.404, 9.137, 16.015], [1.812, 1.45, 14.16], [7.19, 5.04, 14.311], [4.918, 4.376, 19.871]]}, "structure_after_r2SCAN": {"cell_angstrom": [10.5, 10.5, 31.0], "elements": "O O O O O O Si O Si Si Si O O O O O Si Si Si O O O O O O Si Si Si O O O Si O O O O Si O O O O Si O O O O Si Si O O Si Si O O Si O O O O O Si Si Si Si O O O Si O O O Si O O Hf O O Hf Hf Hf O O O Hf O O O O Hf O O O Hf O O Hf O O O O Hf O Hf O O Hf O O O O O O Hf Hf Hf O Hf Hf O O O Hf Hf O Hf O O O Hf O Hf O O O O O O O O Hf Hf O O Hf O O O O O Mo O O Mo O O O O O O Mo O Mo O O Mo Mo O O O O O O Mo Mo O O", "tags": "01000110010010111010110110011101111010000110111101110000110000011010101022221112112112212212212122211122122221112211111112221112121121212122221111111111111111111111111111111111", "positions_angstrom": [[2.609, 7.785, 8.263], [5.369, 3.786, 9.881], [5.663, 5.964, 8.48], [4.306, 8.141, 6.315], [8.296, 1.01, 6.151], [8.287, 8.304, 11.803], [8.552, 1.624, 11.577], [8.242, 5.737, 7.475], [5.286, 4.387, 8.414], [9.62, 4.284, 11.606], [10.488, 8.053, 6.429], [6.395, 3.799, 7.404], [4.164, 4.527, 13.891], [2.153, 3.563, 5.695], [4.955, 1.17, 10.186], [1.067, 9.671, 9.639], [1.612, 5.665, 11.139], [8.825, 5.439, 5.988], [1.254, 8.11, 9.135], [3.838, 4.085, 7.752], [4.353, 7.26, 13.699], [2.808, 5.951, 12.168], [0.274, 1.742, 5.984], [7.294, 2.266, 10.764], [6.379, 6.66, 12.207], [6.728, 1.001, 6.482], [0.624, 3.317, 6.229], [5.812, 7.724, 13.278], [7.7, 6.882, 9.767], [9.628, 0.821, 10.683], [6.477, 1.127, 8.109], [5.804, 0.177, 9.243], [0.475, 5.012, 12.106], [6.867, 9.892, 10.2], [5.086, 2.771, 12.213], [6.797, 8.0, 7.499], [0.828, 3.471, 9.351], [1.538, 8.068, 5.911], [9.853, 0.628, 8.179], [2.889, 5.972, 6.239], [6.051, 10.086, 6.058], [3.398, 5.933, 13.679], [1.218, 1.898, 9.574], [4.785, 4.361, 5.335], [3.191, 2.04, 13.869], [1.908, 4.513, 10.007], [4.533, 2.98, 13.69], [0.234, 0.586, 9.535], [9.567, 6.902, 5.691], [9.898, 3.82, 10.065], [7.28, 9.601, 11.752], [7.766, 6.803, 11.366], [9.976, 4.324, 5.659], [4.895, 9.647, 8.379], [7.15, 6.618, 8.292], [6.222, 2.207, 5.498], [2.493, 6.134, 14.991], [1.201, 7.063, 10.387], [7.487, 4.775, 5.226], [0.604, 3.731, 7.783], [3.409, 4.463, 6.218], [5.507, 8.925, 7.061], [6.265, 3.812, 5.784], [5.688, 2.498, 10.779], [5.932, 9.19, 12.589], [0.049, 7.833, 8.08], [9.198, 2.903, 12.369], [2.859, 7.511, 6.679], [8.53, 5.449, 11.736], [9.984, 9.557, 6.08], [7.911, 0.414, 12.471], [9.77, 0.587, 6.572], [8.632, 3.493, 24.099], [1.639, 8.744, 24.106], [6.882, 10.158, 24.585], [3.382, 1.098, 26.113], [10.087, 3.835, 20.229], [2.398, 0.782, 20.945], [1.486, 3.59, 21.883], [5.134, 2.245, 25.687], [3.806, 7.487, 21.755], [6.775, 4.38, 22.452], [3.387, 8.789, 26.064], [0.707, 7.683, 19.358], [4.417, 5.183, 17.634], [1.635, 6.022, 24.297], [6.885, 6.349, 26.109], [8.133, 1.877, 21.356], [6.884, 4.908, 24.583], [1.634, 3.494, 24.102], [0.593, 2.685, 14.911], [5.137, 3.491, 24.1], [3.383, 10.157, 24.588], [7.476, 4.556, 20.007], [8.634, 8.742, 24.103], [5.869, 1.934, 16.55], [-0.115, 6.349, 26.111], [5.132, 0.771, 24.299], [6.884, 1.099, 26.109], [1.643, 9.356, 20.305], [2.924, 6.255, 16.933], [10.156, 1.213, 19.009], [8.633, 2.246, 25.684], [3.385, 3.54, 26.058], [6.603, 7.95, 14.741], [1.636, 7.493, 25.689], [1.634, 0.772, 24.298], [-0.117, 1.1, 26.111], [3.386, 6.347, 26.109], [7.268, 0.971, 18.734], [6.996, 7.614, 21.984], [3.346, 4.825, 22.385], [-0.116, 10.159, 24.587], [3.384, 4.908, 24.583], [8.734, 8.679, 21.855], [3.944, 2.198, 16.786], [4.89, 3.464, 22.023], [3.403, 5.984, 20.471], [7.138, 8.401, 17.568], [7.687, 2.901, 16.271], [2.597, 6.885, 18.869], [5.135, 7.494, 25.685], [1.634, 2.245, 25.687], [-0.117, 8.79, 26.062], [5.394, 8.643, 21.974], [5.451, 6.47, 19.649], [3.272, 2.281, 22.074], [8.634, 0.769, 24.296], [1.824, 8.436, 22.093], [5.132, 8.743, 24.1], [3.588, 3.272, 18.372], [6.935, 10.219, 22.391], [5.135, 6.02, 24.294], [2.082, 4.25, 19.992], [6.881, 8.791, 26.059], [0.841, 1.805, 21.477], [6.884, 3.542, 26.061], [3.304, 9.948, 22.389], [-0.119, 3.541, 26.058], [-0.116, 4.909, 24.584], [8.635, 7.494, 25.688], [8.635, 6.021, 24.297], [9.703, 7.551, 20.666], [8.566, 3.783, 21.731], [8.452, 9.901, 20.22], [9.506, 5.146, 15.47], [0.003, 9.505, 22.509], [3.01, 1.617, 19.332], [10.013, 9.002, 18.254], [5.979, 8.616, 16.35], [1.992, 4.4, 17.52], [5.615, 1.888, 20.908], [7.942, 4.662, 15.896], [1.35, 7.952, 16.975], [4.451, 7.802, 16.719], [9.869, 8.373, 15.124], [7.212, 5.561, 17.459], [5.634, 2.434, 14.701], [5.774, 10.387, 16.27], [6.853, 0.669, 20.651], [-0.131, 6.012, 18.417], [6.185, 5.025, 18.883], [9.976, 3.398, 17.589], [1.522, 6.723, 21.116], [0.374, 4.333, 18.656], [8.973, 0.172, 18.474], [-0.194, 4.57, 22.54], [1.312, 10.436, 15.626], [0.792, 0.864, 12.958], [5.618, 9.827, 20.316], [9.225, 0.082, 16.679], [5.778, 3.23, 18.257], [0.186, 9.166, 16.338], [1.529, 1.409, 14.369], [6.921, 5.098, 14.616], [4.623, 4.254, 20.16]]}, "run_times": ["melt and quench of 2 cells with the learned potential PET-MAD, 64 runs (176 atoms): 2,245 to 7,920 s each on 4 vCPUs (AMD EPYC, Intel Xeon).", "r²SCAN relaxation, 128 runs (176 atoms): 134 to 1,519 s each on 16 vCPUs (AMD EPYC, Intel Xeon).", "HSE06 single point, 4 runs (176 atoms): 613 to 1,022 s each on 16 vCPUs (AMD EPYC, Intel Xeon)."]}